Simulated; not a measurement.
{"formula": "BaSrMgSi2O7", "space_group": "P2_1", "property": "point defect", "of": {"defect": "Al on Si's site", "site": ["Si", "2a", 0.4562, 0.1952, 0.8767]}, "method": {"name": "DD-RSH-CAM supercell at one k-point, with the atoms held where r²SCAN left them after a search in PBEsol, and corrected for its size", "program": "VASP 6.6.1, with our DFT code for the band gap and the permittivities, and pydefect 0.10.1 for the correction", "known_error": "Four deep acceptors' levels were 0.4 to 1.2 eV deeper than measured."}, "notes": ["Only the nearest neighbours are listed, so longer bonds may be left out.", "In our tests on nine oxides of Zn, Cd or main-group metals, DD-RSH-CAM's gap was always wider than the measured one, by 0.7 eV on average. So this gap may be too wide, and levels may lie nearer one edge or both than is given.", "The remaining notes are on the crystal's structure and ground state.", "The gap in r²SCAN is typically 20 to 30% too narrow, by our tests."], "caution": "Some of these results are doubtful; see the notes after them.", "structure": {"cell": {"a": 5.275, "b": 8.122, "c": 8.126, "beta": 90.91}, "sites": [["Ba", "2a", 0.0131, 0, 0.0881], ["Sr", "2a", 0.0042, 0.6662, 0.4162], ["Mg", "2a", 0.4979, 0.8335, 0.747], ["Si", "2a", 0.4446, 0.4708, 0.6016], ["Si", "2a", 0.4562, 0.1952, 0.8767], ["O", "2a", 0.2397, 0.6911, 0.1273], ["O", "2a", 0.2513, 0.9727, 0.4045], ["O", "2a", 0.2953, 0.4111, 0.4347], ["O", "2a", 0.3109, 0.0274, 0.8189], ["O", "2a", 0.3122, 0.642, 0.6613], ["O", "2a", 0.3357, 0.2551, 0.0503], ["O", "2a", 0.3492, 0.3333, 0.7404]], "relaxed_in": "r²SCAN", "starting_structure": "a calculated one from the Materials Project"}, "values": {"host_band_gap_eV": 8.62, "stable_charges": null, "transition_levels": [{"charges": "+2/0", "above_valence_band_eV": null, "below_conduction_band_eV": null}, {"charges": "0/-1", "above_valence_band_eV": 3.07, "below_conduction_band_eV": 5.55}]}, "ground_state": {"method": "r²SCAN", "program": "our DFT code", "energy_above_hull_meV_per_atom": 1, "magnetic_order": "none"}, "notes_on_the_results": {"notes": ["Charges from +3 to −1 were calculated, in a supercell of 48 atoms whose images lie 9.6 Å apart. There, at one mean-value k-point, away from Γ, VASP relaxed 19 defect structures with PBEsol, and then, with r²SCAN, the best at each charge that the defect held. A relaxation stops, often at its first step in the second functional, once it is predicted to gain under 4 meV more in the first or 8 meV in the second, and that gain is counted. One that runs out of steps may have up to 50 meV left. The size correction (after Kumagai and Oba) uses a static permittivity of 7.1 to 8.4 by axis. Of two sites it is on the one that is lowest at a charge of −1, by 0.02 eV in PBEsol. Its other charges were started only there, and on another site its levels may differ.", "VASP then ran DD-RSH-CAM on five of the defect's structures and on the perfect cell, with the atoms held. Those are the states that were stable in r²SCAN or might become so, and the hybrid hasn't tested any other charge. The valence-band top is the perfect cell's highest level, moved by r²SCAN's step from its k-point to the true top, and the gap of 8.6 eV is DD-RSH-CAM's by our DFT code. DD-RSH-CAM's share of exact exchange falls from 100% at short range to 36% at long range, which is the inverse of the crystal's electronic permittivity, and is half way between at 0.3 Å.", "The study in r²SCAN has these doubts. The closed shell at a charge of +1 came out unstable beside a stable open one, from whose structure it wasn't started. So a lower form or spin of it may have been missed, and its energy and levels aren't settled. By this method a hole also traps itself in the perfect crystal, by 0.84 eV, so no more than the rest of its depth binds it to the defect. The hybrid ran only on its structures, so a level beside a charge of +1 isn't settled here either.", "As the Fermi level rises through the gap, the defect's charge seems to go from +2 to 0, then −1. (+2/0) isn't settled, and came out 2.36 eV above the valence-band top and 6.26 eV below the conduction-band bottom. It takes more than one electron at once, but there the charge +1 lies 0.03 eV higher, so near that a negative U isn't shown. (0/−1) lies 3.07 eV above the valence-band top and 5.55 eV below the conduction-band bottom.", "Counting from the valence-band top, the study from r²SCAN's energies, in HSE06's gap of 6.3 eV, has (+2/0) unsettled at 0.27 eV; (0/−1) at 2.00 eV. That puts (0/−1) 4.30 eV below HSE06's conduction-band bottom. That study's energy at a charge of 0 isn't plain r²SCAN's, whose self-interaction tends to spread a carrier. The trapped hole's energy is taken from its orbital, as calculated in the same structure without that carrier. Not all of that study's levels are settled.", "At a charge of −1, it has 4 O at 1.73 to 1.77 Å, where Si had 4 O at 1.61 to 1.67 Å. At a charge of 0, with one unpaired electron and 90% of the atoms' spin on one O, it has 4 O at 1.70 to 1.83 Å, where Si had 4 O at 1.61 to 1.67 Å. At a charge of +2, with one unpaired electron and 97% of the atoms' spin on two O, it has 4 O at 1.69 to 1.89 Å, where Si had 4 O at 1.61 to 1.67 Å (of which 1 O is now 2.50 Å away), and lies 1.1 Å off the site, and 2 O atoms have moved 0.8 to 0.9 Å off their sites, and two O have formed a bond of 1.36 Å.", "At a charge of +2, DD-RSH-CAM leaves a force of 1.9 eV/Å, net of any in the perfect cell, on an atom, so that state might gain up to some tenths of an eV by relaxing. With self-interaction taken out, the study in r²SCAN traps a hole 2.00 eV from the valence-band top, at a charge of 0. Methods can differ by half an eV or more on such a carrier, even on one structure."]}, "run_times": {"this_property": ["Our DFT code, r²SCAN DFPT permittivity and Born charges with their ground state (24 atoms, 24 k-points, further k-points of its own for the field's response): 26 s on 16 vCPUs (AMD EPYC).", "Our DFT code, RPA@r²SCAN dielectric matrix at one q-point with its ground state (24 atoms, 2 k-points, 1,452 empty bands, 150 eV screening cutoff): 46 s on 16 vCPUs (Intel Xeon).", "Our DFT code, DD-RSH-CAM single point (24 atoms, 16 k-points): 1.9 min on 16 vCPUs (Intel Xeon).", "Our DFT code, r²SCAN single point (24 atoms, 24 k-points): 21 s on 4 vCPUs (Intel Xeon).", "Our DFT code, HSE06 single point (24 atoms, 16 k-points): 82 s on 16 vCPUs (Intel Xeon).", "Our DFT code, r²SCAN single point with band energies (24 atoms, 54 k-points, bands at 4 k-points): 32 s on 4 vCPUs (Intel Xeon).", "Our DFT code, r²SCAN DFPT Γ-point phonons, permittivity and Born charges with their ground state (24 atoms, 24 k-points, further k-points of its own for the field's response): 59 s on 16 vCPUs (AMD EPYC).", "pydefect, finite-size charge corrections, 31 runs: 2 to 4 s each on 4 vCPUs, summing to 68 s.", "Its runs, timed or not, include those on the perfect crystal, and the semilocal search for the defect's structures."]}}